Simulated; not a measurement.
{"formula": "ZrTiCu2Sn4", "space_group": "P4mm", "property": "optical response and colour of a metal", "method": {"name": "r²SCAN", "program": "dft", "known_error": "In our tests on 21 metals, its reflectance near 633 nm missed the measured one by 4 percentage points in the median, but by 19 to 28 in copper, TiN and AuAl₂, and in an earlier test by 38 in VN."}, "notes": ["The spectrum is that of independent particles, without local fields or spin–orbit coupling. The free electrons' damping isn't calculated, but taken as 0.1 eV. The transitions between bands are smeared by 0.1 eV, and their lifetimes, which would smooth peaks and dips, are left out.", "A reflectance is a flat surface's at normal incidence, and the colour is that of its mirror reflection in daylight. They and ε are means over polarisations. The film is free-standing and has that mean ε, and the sunlight is AM1.5G. The sphere is far smaller than the wavelength, and a value for a range is a mean over photon energy.", "r²SCAN puts the filled d bands of Cu too high, so any transitions from them begin too low, in a true metal by some tenths of an eV.", "The lowest plasmon is taken as the first energy at which ε₁ rises through zero with an ε₂ under 2, or under 5 if that zero is sharp. The strongest peak of energy loss can lie far higher. Over 8 eV ε₁ often grazes zero, so the plasmon can be many eV wide, and another zero could have counted. Its energy hasn't been tested against measurement.", "The remaining notes are on the crystal's structure and ground state.", "r²SCAN puts grey tin, the reference for Sn, about 0.1 eV per atom too far below white tin, the metal (against the real difference in Mehl et al., arXiv:2010.07168). So a metal's formation energy can be about 0.1 eV too high for each Sn atom, as our fit to measured intermetallics also finds, with a wide scatter. That changes its energy above the hull only where elemental Sn is a competing phase."], "structure": {"cell": {"a": 4.123, "c": 9.112}, "sites": [["Zr", "1a", 0, 0, 0], ["Ti", "1b", 0.5, 0.5, 0.4994], ["Cu", "2c", 0.5, 0, 0.7414], ["Sn", "1a", 0, 0, 0.567], ["Sn", "1b", 0.5, 0.5, 0.9183], ["Sn", "2c", 0.5, 0, 0.2564]], "relaxed_in": "r²SCAN", "starting_structure": "a calculated one from the Open Quantum Materials Database"}, "values": {"unscreened_plasma_energy_of_free_electrons_eV": 3.84, "least_unscreened_plasma_energy_over_polarisations_eV": 3.12, "polarisation_of_plasmon_and_onset": "across c", "lowest_plasmon_eV": 15.08, "interband_onset_eV": null, "reflectance_percent": {"450 nm": 54, "550 nm": 55, "633 nm": 57, "650 nm": 57}, "permittivity_at_633_nm": {"ε1": 3.8, "ε2": 29}, "interband_ε2": {"0.5 eV": 46, "0.75 eV": 34, "1 eV": 22, "1.25 eV": 26, "1.5 eV": 30, "2 eV": 27, "3 eV": 20, "5 eV": 11}, "colour_CIELAB": {"L*": 79, "a*": 1, "b*": 1, "C*": 1}, "sunlight_absorbed_by_an_opaque_piece_percent": 43, "daylight_through_a_10_nm_film_percent": 18, "width_of_hyperbolic_range_eV": 0.0, "absorption_of_a_small_sphere_in_water_um2_per_um3": {"400 to 700 nm": 11, "700 to 1350 nm": 4.4}, "mean_interband_ε2_from_800_to_2500_nm": 30}, "ground_state": {"method": "r²SCAN", "program": "dft", "energy_above_hull_meV_per_atom": 38, "magnetic_order": "none"}, "notes_on_the_results": {"notes": ["The free electrons' plasma energy is 3.84 eV (4.1 across c and 3.1 along c). The plasmon is given for light polarised across c, where the crystal conducts best. That polarisation's ε₁ first rises through zero at 1.00 eV, but with an ε₂ of 26 that is too damped to count as a plasmon. The lowest zero that is sharp, or has little loss, is the plasmon at 15.08 eV.", "Up to 8 eV, the mean ε₂ of the transitions between bands has a local peak of 31 at 1.4 eV. For light polarised across c, the ε₂ of the transitions between bands is already over 1 at 0.3 eV, the lowest energy that is looked at, so no onset is given. A clear window, in which it stays under 1 just above the plasmon, is looked for only where the plasmon lies under 5 eV.", "At 633 nm, depending on the polarisation, it reflects 55% across c and 61% along c, a contrast of 5 points by the unrounded values.", "The absorption of a small sphere of it in water has no strong, clear peak between 0.5 and 5 eV, but rises to 48 μm² per μm³ by 5 eV. The sphere's plasmon needs ε₁ near −3.5 and a small ε₂.", "From 2.01 eV to 2.93 eV, ε₁ is negative for one polarisation and positive for another, and that is the widest of several such stretches. But to count as hyperbolic it has to be larger in size than ε₂ in both, and no such range is 0.05 eV wide. Within that stretch it comes nearest at 2.49 eV, where ε is 3.9 + 25i across c and −3.3 + 21i along c."]}, "run_times": {"this_property": ["r²SCAN single point with independent-particle optics (8 atoms, 384 k-points, 192-point k-mesh for the optics, 116 bands, k·p interpolation between the k-points): 83 s on 4 vCPUs (AMD EPYC)."]}}